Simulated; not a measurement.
{"formula": "Ba2MgP2", "space_group": "Cmc2_1", "property": "Seebeck coefficient against doping and temperature", "of": {"carriers": "holes"}, "method": {"name": "Boltzmann equation at a constant relaxation time, on HSE06's bands with spin–orbit coupling, as our own script fitted them to its levels and r²SCAN's", "program": "The DFT code and BoltzTraP2 26.3.1", "known_error": "In our only tests with gaps over 1 eV in r²SCAN, on three oxides and TiCoSb, whose gaps reach 2.2 eV, it fell short of all 14 measured coefficients, typically by a third. Our checks add no k-points between the lines that a note describes, so a value can occasionally be off by several times what they show, above all where many bands cross near an edge, as in a supercell."}, "notes": ["Each mass is that of one parabolic band with as many holes and the same conductivity or Seebeck coefficient.", "The values without an axis are for grains of all orientations side by side.", "While one sign of carrier conducts, the coefficient depends on how the relaxation time changes with energy, and not on its length. The second set of values has scattering in proportion to the density of states, which in doped crystals missed measurements by more, nearly always falling short, and sometimes had the wrong sign.", "Doping only moves the Fermi level in the static crystal's bands, which is crude at 10²¹ per cm³. Phonon drag and polarons are left out, and whether the crystal can be so doped or so heated isn't calculated.", "The remaining notes are on the crystal's structure and ground state.", "The gap in r²SCAN+rVV10 is typically 20 to 30% too narrow, by our tests."], "values": {"net_doping_per_cm3": [1e+18, 1e+19, 1e+20, 1e+21], "seebeck_coefficient_microvolt_per_K": {"300 K": [464, 271, 117, 61], "600 K": [597, 401, 224, 102], "900 K": [681, 483, 294, 135]}, "seebeck_coefficient_with_scattering_by_density_of_states_microvolt_per_K": {"300 K": [397, 205, 44, 19], "600 K": [498, 301, 120, 28], "900 K": [570, 373, 184, 48]}, "seebeck_coefficient_by_axis_microvolt_per_K": {"a": {"300 K": [459, 266, 110, 59], "600 K": [589, 393, 216, 105], "900 K": [676, 478, 290, 138]}, "b": {"300 K": [460, 267, 109, 66], "600 K": [589, 393, 216, 106], "900 K": [676, 478, 290, 137]}, "c": {"300 K": [483, 291, 143, 61], "600 K": [627, 431, 249, 96], "900 K": [696, 498, 305, 128]}}, "conductivity_over_relaxation_time_1e18_per_ohm_m_s": {"300 K": [0.037, 0.36, 2.9, 19], "600 K": [0.027, 0.27, 2.4, 18], "900 K": [0.021, 0.21, 2.0, 16]}, "conductivity_over_relaxation_time_by_axis_1e18_per_ohm_m_s": {"a": {"300 K": [0.068, 0.66, 5.2, 30], "600 K": [0.047, 0.47, 4.2, 29], "900 K": [0.035, 0.35, 3.3, 26]}, "b": {"300 K": [0.022, 0.22, 1.7, 10], "600 K": [0.016, 0.15, 1.4, 9.6], "900 K": [0.012, 0.12, 1.1, 8.5]}, "c": {"300 K": [0.02, 0.2, 1.9, 18], "600 K": [0.018, 0.18, 1.8, 16], "900 K": [0.016, 0.16, 1.6, 13]}}, "undoped_seebeck_coefficient_microvolt_per_K": {"900 K": -422}, "undoped_seebeck_coefficient_with_scattering_by_density_of_states_microvolt_per_K": {"900 K": -735}, "undoped_seebeck_coefficient_by_axis_microvolt_per_K": {"a": {"900 K": -466}, "b": {"900 K": -322}, "c": {"900 K": -379}}, "undoped_conductivity_over_relaxation_time_1e18_per_ohm_m_s": {"900 K": 0.00034}, "undoped_conductivity_over_relaxation_time_by_axis_1e18_per_ohm_m_s": {"a": {"900 K": 0.00062}, "b": {"900 K": 0.00017}, "c": {"900 K": 0.00024}}, "undoped_carriers_of_each_sign_per_cm3": {"900 K": 4600000000000000.0}, "fermi_level_below_the_valence_band_top_eV": {"300 K": [-0.07, -0.01, 0.08, 0.24], "600 K": [-0.22, -0.1, 0.03, 0.23], "900 K": [-0.4, -0.22, -0.04, 0.19]}, "conductivity_mass_in_electron_masses": {"300 K": [0.76, 0.78, 0.96, 1.4], "600 K": [1.0, 1.1, 1.2, 1.6], "900 K": [1.3, 1.3, 1.4, 1.8]}, "seebeck_mass_in_electron_masses": {"300 K": [0.79, 0.8, 0.94, 2.1], "600 K": [1.1, 1.1, 1.3, 1.9], "900 K": [1.4, 1.4, 1.5, 1.8]}, "highest_power_factor_over_relaxation_time_1e10_W_per_m_K2_s": {"300 K": 7.3, "600 K": 19, "900 K": 29}, "doping_at_that_power_factor_per_cm3": {"300 K": 9e+20, "600 K": 7e+20, "900 K": 8e+20}, "seebeck_coefficient_at_that_power_factor_microvolt_per_K": {"300 K": 65, "600 K": 118, "900 K": 152}, "with_a_coefficient_of_at_least_100_microvolt_per_K": {"highest_power_factor_over_relaxation_time_1e10_W_per_m_K2_s": {"300 K": 4.3}, "doping_at_that_power_factor_per_cm3": {"300 K": 2e+20}, "seebeck_coefficient_at_that_power_factor_microvolt_per_K": {"300 K": 100}}, "gap_of_these_bands_eV": 1.55}, "structure": {"cell": {"a": 4.468, "b": 16.898, "c": 8.002}, "sites": [["Ba", "4a", 0, 0.0445, 0], ["Ba", "4a", 0, 0.2033, 0.3273], ["Mg", "4a", 0, 0.4074, 0.1397], ["P", "4a", 0, 0.1674, 0.7097], ["P", "4a", 0, 0.4458, 0.8061]], "relaxed_in": "r²SCAN+rVV10", "starting_structure": "a calculated one, made by putting other elements into a structure from the Materials Project or the Crystallography Open Database and relaxing it with the learned potential PET-OMat"}, "ground_state": {"method": "r²SCAN+rVV10", "program": "dft", "energy_above_hull_meV_per_atom": 0, "magnetic_order": "none"}, "notes_on_the_results": {"notes": ["The bands are r²SCAN's, corrected by a fit to HSE06's own levels at 42 k-points. Near the edges the fit misses a point that is left out of it by about 7 meV, on average.", "The bands have a gap of 1.55 eV, against a gap of 1.23 eV in r²SCAN with spin–orbit coupling.", "Within 0.3 eV of their top, the valence bands have maxima at Γ (one valley), at Γ (one valley, 0.17 eV lower) and at Γ (one valley, 0.23 eV lower).", "The sums count the calculated bands' states within 1.2 eV of the band edges, with BoltzTraP2's limit on the Fermi function's argument (fd._FD_XMAX) set to 60. For the second set, our script finds the mean squared velocity at each energy in bins of 0.005 meV, on up to eight randomly shifted k-meshes.", "BoltzTraP2 interpolated the bands from 384 k-points that symmetry leaves distinct, and misses further points near the edges by about 1 meV. The crystal's lattice planes lie up to 8.4 Å apart, so each k-point near a band edge was put on a line of 16 across the zone, at right angles to those planes. As a check, the sums were repeated with lines of half as many, and with a Fourier series that is smoother from one line to the next, each time with other random shifts. That changes the given tables of Seebeck coefficients and conductivities by 1% or less, with a coefficient's size taken as at least 86 μV/K and at most 500.", "The undoped values hang on the gap, and the coefficient above all on the assumption that electrons and holes have the same relaxation time. At 900 K they hold only for a perfect crystal, since a real one's defects can outnumber so few carriers. At 300 and 600 K so few carriers cross the gap that they aren't given.", "The highest power factor is sought among the dopings of 10¹⁷ to 10²¹ per cm³ that give the coefficient the carriers' own sign, and leave the Fermi level within 0.5 eV of the gap. At 300 K its coefficient is under 100 μV/K in size, so the carriers' own conduction of heat would leave a poor thermoelectric."]}, "run_times": {"this_property": ["r²SCAN single point, 2 runs (10 atoms): 14 s (45 k-points) and 32 s (160 k-points) on 4 vCPUs (AMD EPYC).", "r²SCAN single point with band energies, 2 runs (10 atoms, 45 k-points): 19 s (bands at 17 k-points) and 26 s (bands at 62 k-points) on 4 vCPUs (AMD EPYC).", "r²SCAN+SOC single point with band energies, 5 runs (10 atoms, 45 k-points): from 7 s (bands at 8 k-points) to 35 s (bands at 112 k-points) on 16 vCPUs (AMD EPYC), summing to 91 s.", "Gaussian-process model of a hybrid's correction to the bands, 3 runs: 2 s each on 4 vCPUs (AMD EPYC), summing to 6 s.", "HSE06+SOC single point with band energies, 2 runs (10 atoms, 36 k-points, light settings): 2.4 min (bands at 12 k-points) and 3.4 min (bands at 18 k-points) on 16 vCPUs (AMD EPYC).", "r²SCAN+SOC single point with band energies, 2 runs (10 atoms, 45 k-points, bands at 109 k-points): 47 to 82 s each on 16 vCPUs (Intel Xeon).", "BoltzTraP2, band interpolation and Boltzmann transport, 3 runs (10 atoms, 22 bands): from 16 s to 26 s (both of those: 384 irreducible k-points) on 4 vCPUs (AMD EPYC), summing to 62 s.", "BoltzTraP2, band interpolation and search for valleys (10 atoms, 22 bands, 172 irreducible k-points): 4 s on 4 vCPUs (AMD EPYC).", "Together these used 2.7 vCPU-hours."]}}